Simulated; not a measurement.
{"formula": "KLiBr2", "space_group": "Cmcm", "property": "Bader charges", "method": {"name": "r²SCAN+rVV10, with Bader's analysis of the density", "program": "our DFT code", "known_error": "In our tests on over 100 crystals, our DFT code's and VASP's mean charges of an element differed by 0.01 e in the median, and by about 0.3 e at most, in perchlorates, where our DFT code's match a calculation with all the electrons."}, "notes": ["A Bader charge is not an oxidation state: in a salt it's usually smaller, and in an alloy it also counts how the atoms share the space.", "Our own script averages the atoms' charges, and gives any maximum of the density on a bond between two like atoms of a non-metal or metalloid to those atoms.", "The remaining notes are on the crystal's structure and ground state.", "The gap of a halide in r²SCAN+rVV10 is typically 25 to 35% too narrow, by our tests."], "values": {"mean_charges_e": {"K": 0.85, "Li": 0.89, "Br": -0.87}, "mean_basin_volumes_Å3": {"K": 21.8, "Li": 3.8, "Br": 44.4}}, "structure": {"cell": {"a": 4.252, "b": 14.448, "c": 7.454}, "sites": [["K", "4c", 0, 0.3798, 0.25], ["Li", "4c", 0, 0.1151, 0.25], ["Br", "4a", 0, 0, 0], ["Br", "4c", 0, 0.7074, 0.25]], "relaxed_in": "r²SCAN+rVV10", "starting_structure": "a calculated one, made by putting other elements into a structure from the Materials Project or the Crystallography Open Database and relaxing it with the learned potential PET-OMat"}, "ground_state": {"method": "r²SCAN+rVV10", "program": "our DFT code", "energy_above_hull_meV_per_atom": 9, "magnetic_order": "none"}, "notes_on_the_results": {"notes": ["The remaining notes are on the crystal's structure and ground state.", "An estimate puts this formula's other structure higher. It rests on a stored DFT result in VASP's r²SCAN+rVV10, shifted by a fit to the scale of our DFT code's r²SCAN+rVV10. Only the shift depends on a structure that a learned potential relaxed."]}, "run_times": {"this_property": ["Our DFT code, r²SCAN+rVV10 single point with Bader charges (8 atoms, 162 k-points): 15 s on 4 vCPUs (Intel Xeon)."]}}